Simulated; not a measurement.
{"formula": "La3Ag9Al2", "space_group": "Immm", "property": "electric field gradients and quadrupole couplings", "method": {"name": "r²SCAN", "program": "dft", "known_error": "In our tests on 74 crystals, 83 quadrupole couplings of various elements lay typically 10% from the measured ones, and within 25% four times in five, though small ones can be far off."}, "notes": ["The gradients are for atoms at rest. Vzz is the tensor's principal value of largest size. A coupling is the size of eQVzz/h, for the isotope's tabulated quadrupole moment Q (Stone, IAEA, INDC(NDS)-0833, 2021). A site's number counts its element's sites in the structure's order."], "caution": "Some of these results are doubtful; see the notes after them.", "values": {"sites": {"La1": {"Vzz_1e21_V_per_m2": 2.75, "asymmetry": 0.99, "isotope": "139La", "quadrupole_coupling_size_MHz": 13.7, "highest_NQR_line_MHz": 2.63}, "La2": {"Vzz_1e21_V_per_m2": -6.6, "asymmetry": 0.61, "isotope": "139La", "quadrupole_coupling_size_MHz": 32.9, "highest_NQR_line_MHz": 6.77}, "Ag1": {"Vzz_1e21_V_per_m2": 3.25, "asymmetry": 0.58}, "Ag2": {"Vzz_1e21_V_per_m2": 8.49, "asymmetry": 0.67}, "Ag3": {"Vzz_1e21_V_per_m2": -7.66, "asymmetry": 0.48}, "Al": {"Vzz_1e21_V_per_m2": -1.7, "asymmetry": 0.63, "Vzz_axis": "along c", "isotope": "27Al", "quadrupole_coupling_size_MHz": 6.02, "highest_NQR_line_MHz": 1.69}}}, "structure": {"cell": {"a": 4.656, "b": 9.916, "c": 13.218}, "sites": [["La", "2a", 0, 0, 0], ["La", "4i", 0, 0, 0.3028], ["Ag", "2d", 0.5, 0, 0.5], ["Ag", "8l", 0, 0.2801, 0.1235], ["Ag", "8l", 0, 0.3597, 0.3342], ["Al", "4h", 0, 0.206, 0.5]], "relaxed_in": "r²SCAN", "starting_structure": "a calculated one from the Alexandria database"}, "ground_state": {"method": "r²SCAN", "program": "dft", "energy_above_hull_meV_per_atom": 68, "magnetic_order": "none"}, "notes_on_the_results": {"notes": ["By Löwdin's projections, Al's p orbital along the axis of Vzz holds 0.94 electrons, and the two across it 0.85 each on average. These counts move charge from anions to cations, so they compare only between sites with like neighbours, and to about 0.03 electron. In our tests an imbalance of under 0.2 electron followed the gradient poorly.", "At La1, La2, Ag1, Ag2 and Ag3, a coarser mesh of k-points may change the gradient by up to a quarter, or by 0.04 × 10²¹ V/m² where it is small.", "Where the asymmetry is near 1, Vzz's sign and axis say little."]}, "run_times": {"this_property": ["r²SCAN single point with electric field gradients, 2 runs (14 atoms): 6 s (288 k-points) and 43 s (675 k-points) on 16 vCPUs.", "r²SCAN single point (14 atoms, 288 k-points): 20 s on 16 vCPUs (Intel Xeon).", "Together these used 18 vCPU-minutes."]}}